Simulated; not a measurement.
{"material": "amorphous SiO₂/largely crystalline HfO₂ with an oxide layer of V, at 10.9×10¹⁴ cations/cm²", "family": "thinner and thicker dipole layers between amorphous silica and largely crystalline hafnia", "design": {"dopant": "V", "codopant": null, "share": 50, "cations": 12}, "added_cations_1e14_per_cm2": {"V": 10.88}, "method": "Learned potentials made this structure. NEP89 quenched the two films, and PET-MAD relaxed them, and then, with every mass set to 25 u, melted the middle of the stack at 5000 K, held it at 3200 K for 4.5 ps, cooled it to 1400 K in 9 ps and then to 100 K, and relaxed it. r²SCAN at 500 eV (PAW, Γ point, dipole correction) then relaxed it for up to 12 steps, towards 0.12 eV/Å. Atoms tagged 0 stayed where the potentials put them, and those tagged 2 moved as one body. The undoped stacks' and crystalline oxides' values were calculated beforehand in the DFT code, with the same PAW files. A threshold shift is the vacuum step of a blank, which is the same stack with a layer of HfO₂, less this stack's. Each film's order is measured by the strongest Bragg peak of its outermost 12 cations, which is 1 in a perfect crystal. With only that many atoms, even a glass has a sizeable peak by chance. They are mostly atoms that are held during the melt, so either film can be less ordered nearer the layer. A cell counts only if a chain of bonds to oxygen joins the silica to the hafnia. By our own rule, a bond is within 1.25 times the sum of two covalent radii, or 3.1 Å for Ag, Cd, Hg, Tl, Pb, Bi and Po. This test wasn't applied to the blank's cells, or to those of the check against measurements. The blank's layer has as many cations as this one. What HSE06 adds to the blank is taken from a blank with eight.", "check_against_measurements": "At this dose the method failed its check. With La, Al and Y, mean shifts from the blank were 0.37 V off, where predicting no shift gives 0.29, though the three came out in the measured order. From the stack with no layer, which wasn't the check's zero, they were 0.20 V off. The measured values were interpolated or scaled from other doses, and the other elements and quantities are unchecked at this one. No measured shift was compared for V.", "limits": "There is no silicon channel, gate metal or fixed charge, and the layer was put at the interface by hand. The potentials have no explicit long-range electrostatics. PET-MAD's energies favour large dipoles more than r²SCAN's do, so it probably exaggerates differences between layers. The slab's free faces can set its gap. The melt's height is fixed by an assumed volume for each oxide, which the added thickness mostly repeats.", "zero_of_the_shifts": "The blank only adds HfO₂ to HfO₂, which should shift nothing, yet its vacuum step lies 0.41 ± 0.05 V from that of the stack with no layer, for an unknown cause. So the zero of these shifts is unsure by about that much, and those from the blank were mostly more negative than the measured ones.", "threshold_shift_of_all_cells_V": {"mean": -0.652, "standard_error": 0.079, "cells": 111, "mean_from_the_stack_with_no_layer": -0.259}, "r2SCAN": {"vacuum_step_hafnia_less_silica_eV": -0.935, "slab_gap_eV": 2.04, "highest_filled_state_shares": {"O": 0.95, "Si": 0.0, "Hf": 0.05, "V": 0.0}, "lowest_empty_state_shares": {"O": 0.24, "Si": 0.0, "Hf": 0.01, "V": 0.75}, "threshold_shift_V": -0.721, "largest_force_left_eV_per_angstrom": 0.087, "dopants": {"V": {"effective_coordination_number": 3.67, "oxygen_bond_angstrom": 1.707, "share_of_its_oxygens_on_Si": 0.11, "share_of_its_oxygens_on_Hf": 0.31}}, "strongest_Bragg_peak_of_the_outermost": {"Hf": 1.0, "Si": 0.57}, "fewest_bonds_to_cut_to_part_the_films": 2, "Si_O_Si_bridges": 46, "oxygens_on_one_Si": 4, "O_O_bonds": 0}, "structure_from_the_learned_potentials": {"cell_angstrom": [10.5, 10.5, 32.0], "elements": "O Si O O Si O O O O O O O Si Si O O Si Si O O Si O O O O O O Si Si O Si Si O Si Si Si O Si O O O Si Si O O O O O Si Si O O Si Si O O O O O O Si O O O O Si O O O O Si O O O O Hf O O Hf O O O O O O O Hf O O O O O O Hf O O O O Hf O O O Hf Hf O O Hf Hf O O O O O O O O Hf O Hf O Hf Hf O Hf O Hf O Hf O Hf Hf O Hf O O Hf O Hf Hf O O Hf O Hf O O O O O O V V O O O O O V O O O O O O O O O V O O V O O O V O V V V V O O O O V V", "tags": "111010100010011100000100100111111011000101011111000100100001010010110010122222112211112221212122112212111122211111121222122221212111212122211211111111111111111111111111111111111111111111", "positions_angstrom": [[1.673, 5.52, 9.922], [2.415, 7.975, 12.119], [10.203, 1.628, 11.096], [10.174, 3.996, 5.383], [6.151, 1.618, 11.972], [6.128, 1.006, 5.861], [5.786, 1.767, 10.381], [4.032, 7.667, 8.485], [0.287, 7.834, 7.699], [8.171, 8.088, 8.049], [5.286, 0.375, 12.54], [9.475, 1.37, 5.774], [5.433, 10.312, 6.756], [2.712, 4.286, 9.577], [10.168, 8.638, 9.92], [9.178, 9.701, 11.812], [9.619, 8.668, 8.449], [2.504, 10.096, 7.017], [2.319, 4.42, 5.762], [2.261, 8.677, 6.215], [0.765, 8.012, 6.155], [6.947, 6.918, 10.151], [1.303, 0.606, 6.644], [10.314, 9.224, 5.544], [6.383, 5.409, 17.176], [5.412, 8.695, 6.438], [7.575, 3.194, 5.685], [0.403, 5.329, 10.947], [4.901, 9.44, 11.965], [3.82, 4.482, 10.744], [6.554, 6.963, 11.722], [8.837, 0.714, 11.168], [9.977, 4.3, 10.048], [4.936, 7.294, 7.18], [3.864, 5.299, 12.147], [0.962, 2.641, 11.3], [6.409, 2.52, 7.988], [6.594, 1.3, 9.049], [6.242, 6.45, 7.628], [1.858, 2.907, 9.929], [8.523, 5.543, 8.607], [10.189, 8.408, 11.496], [10.264, 0.127, 6.428], [8.058, 0.826, 9.706], [0.756, 4.146, 12.038], [3.607, 8.857, 12.754], [3.891, 5.898, 16.579], [6.185, 8.48, 12.117], [9.132, 2.937, 6.092], [0.816, 5.0, 6.016], [6.099, 10.469, 8.238], [2.42, 8.076, 10.503], [6.217, 2.586, 6.362], [9.75, 4.507, 8.481], [10.203, 6.697, 11.465], [9.269, 3.171, 7.696], [0.504, 5.069, 7.614], [4.152, 6.164, 6.304], [0.719, 6.55, 5.451], [4.536, 9.517, 10.373], [3.755, 4.588, 6.534], [2.683, 6.402, 12.392], [2.544, 9.824, 8.609], [3.454, 4.271, 8.098], [9.348, 5.332, 14.938], [7.463, 6.754, 8.62], [5.679, 2.898, 12.819], [7.746, 1.366, 12.177], [3.888, 0.28, 6.614], [4.923, 3.544, 6.036], [3.408, 8.782, 9.476], [9.679, 10.195, 7.891], [9.065, 2.468, 21.056], [2.72, 2.419, 24.597], [10.494, 2.41, 24.791], [4.124, 7.66, 25.087], [2.752, 0.662, 26.548], [8.004, 0.662, 26.548], [10.383, 4.138, 21.264], [4.262, 9.389, 21.186], [10.488, 5.907, 24.796], [7.998, 4.161, 26.562], [1.078, 2.443, 21.033], [0.78, 5.565, 17.165], [3.865, 7.625, 22.966], [3.84, 4.184, 22.951], [9.371, 4.157, 25.087], [2.748, 4.159, 26.557], [0.313, 0.656, 26.606], [3.961, 5.959, 21.065], [2.711, 5.905, 24.6], [9.472, 9.424, 21.112], [7.961, 5.905, 24.601], [7.783, 5.892, 22.497], [7.97, 2.421, 24.601], [10.494, 9.405, 24.788], [3.829, 0.726, 22.915], [1.352, 7.634, 22.6], [1.461, 2.41, 26.179], [8.0, 7.658, 26.552], [6.592, 7.636, 22.748], [5.559, 7.665, 26.617], [5.205, 7.59, 21.267], [10.3, 0.829, 21.184], [1.864, 1.959, 17.49], [9.09, 4.164, 22.946], [4.124, 4.161, 25.086], [6.712, 2.413, 26.184], [5.24, 9.41, 24.795], [5.284, 4.464, 19.105], [9.062, 0.689, 22.931], [9.243, 5.921, 21.06], [1.644, 8.992, 20.511], [3.806, 2.571, 21.024], [1.961, 9.629, 17.62], [0.309, 7.658, 26.612], [5.132, 4.186, 21.233], [5.564, 0.661, 26.609], [9.376, 7.656, 25.084], [5.557, 4.161, 26.616], [7.863, 9.368, 22.452], [4.13, 0.663, 25.083], [2.748, 7.658, 26.554], [6.708, 5.91, 26.187], [5.245, 2.414, 24.794], [7.65, 2.402, 22.47], [5.237, 5.913, 24.8], [2.653, 9.374, 22.456], [2.718, 9.409, 24.598], [2.527, 5.901, 22.478], [10.395, 7.599, 21.204], [6.529, 5.869, 20.778], [1.46, 9.406, 26.179], [7.552, 7.407, 15.197], [7.97, 9.408, 24.6], [2.455, 2.419, 22.497], [0.306, 4.157, 26.613], [9.381, 0.658, 25.082], [6.71, 9.41, 26.181], [7.026, 1.762, 17.482], [7.002, 8.769, 20.582], [1.456, 5.905, 26.183], [6.568, 4.224, 22.73], [4.996, 0.883, 21.081], [5.874, 0.297, 19.348], [5.282, 7.742, 19.038], [8.051, 4.27, 19.001], [3.634, 4.273, 13.399], [3.273, 1.926, 14.678], [1.24, 6.465, 14.692], [1.553, 5.335, 18.723], [6.808, 8.382, 18.875], [4.856, 3.454, 16.085], [4.43, 0.62, 17.026], [0.302, 3.976, 19.129], [1.311, 4.246, 22.72], [6.584, 0.474, 22.376], [0.547, 5.261, 15.421], [1.355, 0.456, 22.47], [9.136, 7.64, 22.928], [7.807, 6.497, 12.64], [10.481, 7.845, 18.98], [3.271, 0.657, 19.433], [7.798, 7.03, 18.662], [1.269, 3.73, 14.905], [9.798, 2.571, 16.981], [6.288, 2.5, 20.961], [7.855, 6.101, 14.381], [2.439, 7.034, 18.688], [1.24, 5.794, 20.634], [1.526, 8.438, 18.87], [7.028, 9.437, 17.456], [7.064, 2.412, 14.965], [0.962, 8.613, 12.486], [2.476, 2.979, 13.828], [1.91, 1.984, 12.459], [2.908, 0.613, 17.856], [6.928, 5.358, 18.878], [0.251, 2.36, 18.212], [6.144, 0.479, 17.69], [2.847, 4.428, 18.446], [10.307, 0.96, 19.103], [5.291, 6.036, 12.109], [6.506, 4.982, 14.512], [5.887, 3.353, 14.558], [4.74, 4.743, 17.252]]}, "structure_after_r2SCAN": {"cell_angstrom": [10.5, 10.5, 32.0], "elements": "O Si O O Si O O O O O O O Si Si O O Si Si O O Si O O O O O O Si Si O Si Si O Si Si Si O Si O O O Si Si O O O O O Si Si O O Si Si O O O O O O Si O O O O Si O O O O Si O O O O Hf O O Hf O O O O O O O Hf O O O O O O Hf O O O O Hf O O O Hf Hf O O Hf Hf O O O O O O O O Hf O Hf O Hf Hf O Hf O Hf O Hf O Hf Hf O Hf O O Hf O Hf Hf O O Hf O Hf O O O O O O V V O O O O O V O O O O O O O O O V O O V O O O V O V V V V O O O O V V", "tags": "111010100010011100000100100111111011000101011111000100100001010010110010122222112211112221212122112212111122211111121222122221212111212122211211111111111111111111111111111111111111111111", "positions_angstrom": [[1.694, 5.49, 9.937], [2.445, 7.95, 12.123], [10.25, 1.586, 11.082], [10.174, 3.996, 5.383], [6.207, 1.596, 11.987], [6.128, 1.006, 5.861], [5.824, 1.785, 10.403], [4.032, 7.667, 8.485], [0.287, 7.834, 7.699], [8.171, 8.088, 8.049], [5.318, 0.363, 12.535], [9.475, 1.37, 5.774], [5.433, 10.312, 6.756], [2.746, 4.274, 9.585], [10.173, 8.599, 9.917], [9.21, 9.67, 11.801], [9.619, 8.668, 8.449], [2.504, 10.096, 7.017], [2.319, 4.42, 5.762], [2.261, 8.677, 6.215], [0.765, 8.012, 6.155], [6.961, 6.912, 10.16], [1.303, 0.606, 6.644], [10.314, 9.224, 5.544], [6.84, 5.022, 17.297], [5.412, 8.695, 6.438], [7.575, 3.194, 5.685], [0.421, 5.281, 10.947], [4.908, 9.434, 11.96], [3.885, 4.501, 10.716], [6.598, 6.953, 11.741], [8.875, 0.683, 11.149], [9.984, 4.28, 10.041], [4.936, 7.294, 7.18], [3.93, 5.274, 12.144], [1.011, 2.595, 11.314], [6.409, 2.52, 7.988], [6.594, 1.3, 9.049], [6.242, 6.45, 7.628], [1.913, 2.886, 9.952], [8.523, 5.543, 8.607], [10.212, 8.366, 11.493], [10.264, 0.127, 6.428], [8.066, 0.811, 9.698], [0.768, 4.097, 12.038], [3.614, 8.864, 12.754], [4.399, 5.79, 16.866], [6.179, 8.461, 12.116], [9.132, 2.937, 6.092], [0.816, 5.0, 6.016], [6.099, 10.469, 8.238], [2.432, 8.067, 10.509], [6.217, 2.586, 6.362], [9.75, 4.507, 8.481], [10.236, 6.658, 11.459], [9.269, 3.171, 7.696], [0.504, 5.069, 7.614], [4.152, 6.164, 6.304], [0.719, 6.55, 5.451], [4.537, 9.519, 10.373], [3.755, 4.588, 6.534], [2.759, 6.386, 12.389], [2.544, 9.824, 8.609], [3.454, 4.271, 8.098], [9.68, 5.496, 14.874], [7.463, 6.754, 8.62], [5.818, 2.85, 12.923], [7.797, 1.328, 12.17], [3.888, 0.28, 6.614], [4.923, 3.544, 6.036], [3.408, 8.782, 9.476], [9.679, 10.195, 7.891], [9.395, 2.155, 21.169], [3.028, 2.105, 24.718], [10.802, 2.097, 24.913], [4.432, 7.346, 25.209], [3.06, 0.348, 26.67], [8.312, 0.348, 26.67], [10.713, 3.825, 21.379], [4.595, 9.076, 21.306], [10.796, 5.593, 24.918], [8.306, 3.847, 26.684], [1.408, 2.129, 21.168], [1.017, 5.31, 17.282], [4.193, 7.307, 23.08], [4.168, 3.865, 23.062], [9.679, 3.844, 25.209], [3.056, 3.845, 26.679], [0.621, 0.342, 26.728], [4.3, 5.642, 21.182], [3.02, 5.591, 24.721], [9.805, 9.112, 21.248], [8.269, 5.591, 24.723], [8.115, 5.582, 22.625], [8.279, 2.107, 24.723], [10.803, 9.091, 24.91], [4.161, 0.42, 23.021], [1.682, 7.311, 22.715], [1.77, 2.096, 26.301], [8.309, 7.344, 26.674], [6.918, 7.322, 22.874], [5.868, 7.351, 26.738], [5.534, 7.282, 21.392], [10.634, 0.516, 21.311], [2.173, 1.662, 17.568], [9.412, 3.845, 23.06], [4.432, 3.848, 25.208], [7.021, 2.099, 26.306], [5.549, 9.096, 24.917], [5.636, 4.2, 19.202], [9.387, 0.384, 23.051], [9.582, 5.613, 21.193], [1.976, 8.676, 20.63], [4.138, 2.26, 21.129], [2.247, 9.325, 17.717], [0.618, 7.345, 26.733], [5.462, 3.869, 21.347], [5.872, 0.348, 26.731], [9.684, 7.342, 25.206], [5.865, 3.847, 26.737], [8.194, 9.056, 22.581], [4.438, 0.349, 25.205], [3.057, 7.344, 26.676], [7.016, 5.596, 26.309], [5.553, 2.1, 24.916], [7.981, 2.091, 22.584], [5.545, 5.599, 24.922], [2.983, 9.054, 22.577], [3.026, 9.095, 24.72], [2.859, 5.584, 22.596], [10.723, 7.295, 21.327], [6.871, 5.571, 20.887], [1.769, 9.092, 26.301], [7.694, 7.328, 15.269], [8.278, 9.095, 24.721], [2.791, 2.107, 22.614], [0.615, 3.843, 26.735], [9.689, 0.344, 25.203], [7.019, 9.096, 26.303], [7.267, 1.489, 17.551], [7.336, 8.47, 20.715], [1.765, 5.591, 26.305], [6.89, 3.918, 22.836], [5.333, 0.569, 21.192], [6.195, -0.053, 19.443], [5.6, 7.47, 19.158], [8.445, 4.0, 19.197], [3.674, 4.207, 13.343], [3.416, 1.852, 14.66], [1.725, 6.34, 14.93], [1.859, 5.039, 18.818], [7.109, 8.135, 18.998], [5.129, 3.308, 16.075], [4.724, 0.304, 17.118], [0.656, 3.642, 19.238], [1.636, 3.945, 22.834], [6.916, 0.163, 22.479], [0.815, 5.201, 15.512], [1.692, 0.131, 22.583], [9.462, 7.328, 23.047], [7.884, 6.563, 12.652], [10.773, 7.564, 19.115], [3.565, 0.347, 19.522], [8.108, 6.765, 18.791], [1.401, 3.637, 14.942], [10.085, 2.222, 17.122], [6.623, 2.187, 21.065], [8.094, 6.104, 14.372], [2.723, 6.74, 18.784], [1.577, 5.471, 20.723], [1.818, 8.15, 18.984], [7.345, 9.15, 17.55], [7.388, 2.268, 14.987], [0.977, 8.549, 12.502], [2.583, 2.894, 13.836], [1.963, 1.931, 12.466], [3.198, 0.303, 17.948], [7.32, 5.08, 19.025], [0.572, 2.027, 18.33], [6.43, 0.177, 17.776], [3.156, 4.161, 18.474], [10.645, 0.628, 19.235], [5.38, 5.976, 12.155], [6.875, 4.864, 14.559], [6.218, 3.243, 14.634], [5.153, 4.507, 17.382]]}, "notes_on_the_results": {"note": "This is one small cell. Its step scatters from cell to cell by 0.6 to 1.2 V, depending on the layer, so only the mean of many is a prediction. A state's shares are as the DFT code divides it among the atoms, and another division would give other shares. In 27 of the 111 cells in the mean, cutting 3 bonds or fewer would part the two films. The other 84 have a mean shift of −0.61 ± 0.08 V."}, "run_times": ["melt and quench of 2 cells with the learned potential PET-MAD, 64 runs (186 atoms): 2,496 to 8,073 s each on 4 vCPUs (AMD EPYC, Intel Xeon).", "r²SCAN relaxation, 127 runs (186 atoms): 136 to 1,476 s each on 16 vCPUs (AMD EPYC, Intel Xeon).", "HSE06 single point, 4 runs (186 atoms): 783 to 1,793 s each on 16 vCPUs (AMD EPYC, Intel Xeon)."]}